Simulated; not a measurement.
{"formula": "CaY2Pd", "space_group": "P4/mmm", "property": "relaxed structure and formation energy", "method": {"name": "r²SCAN", "program": "dft", "known_error": "On alloys and other crystals with few anions or none in our tests, it missed measured formation enthalpies by 0.05 eV per atom and volumes by 1.5% on average. Its competing phases and elements may have used any of our builds. Put on one zero, their energies agreed within 0.13 meV per atom in nine of ten, but about one magnetic run in fifty ended in another state."}, "notes": ["A learned potential took the relaxation's first steps, and DFT finished it. No distortion of lower symmetry was looked for, except any that an order of spins or orbitals brings, so the crystal may be unstable against one.", "The hull is built from a list of measured and predicted phases of these elements, in the same method. Most of those were relaxed by a learned potential and then loosely by DFT, which in a few left the potential's cell as it was.", "In our tests the cohesive energies of 22 transition metals missed by 0.4 eV per atom on average, and a compound carries its elements' errors in proportion.", "The states at the Fermi level are averaged over about 0.1 eV.", "The formation energy is relative to fcc Ca, hcp Y (ferromagnetic in r²SCAN, unlike the real metal; the moments lower that metal by about 40 meV per Y atom) and fcc Pd (ferromagnetic in r²SCAN, unlike the real metal; the moments lower that metal by about 10 meV per Pd atom).", "Our list of phases has no other structure of this formula, so none was compared."], "values": {"formation_energy_eV_per_atom": -0.374, "energy_above_hull_meV_per_atom": 96, "cohesive_energy_eV_per_atom": 3.98, "band_gap_eV": 0.0, "states_at_fermi_level_per_eV_per_atom": 0.89, "unenhanced_sommerfeld_coefficient_mJ_per_K2_per_mol_of_atoms": 2.1, "density_g_per_cm3": 4.54, "volume_Å3_per_atom": 29.66, "magnetic_order": "none", "dimensions_of_bonding": 3, "is_polar": false, "nearest_neighbours_Å": {"Y–Pd": 3.01, "Ca–Ca": 3.55}, "neighbours": {"Ca": "4 Ca at 3.55 Å and 8 Y at 3.94 Å [cuboctahedron]", "Y": "4 Pd at 3.01 Å, 5 Y (1 at 3.32 and 4 at 3.55 Å) and 4 Ca at 3.94 Å", "Pd": "8 Y at 3.01 Å [cube]"}, "shortest_distances_of_other_pairs_Å": {"Pd–Pd": 3.55}, "lowest_mixture_of_other_formulas": [{"formula": "Y3Pd", "space_group": "Pnma", "share_of_atoms": 0.5, "formation_energy_eV_per_atom": -0.481, "structure_is_from": "the Materials Project"}, {"formula": "YPd", "space_group": "Cmcm", "share_of_atoms": 0.25, "formation_energy_eV_per_atom": -0.921, "structure_is_from": "the Materials Project"}, {"formula": "Ca", "share_of_atoms": 0.25}], "energy_above_that_mixture_meV_per_atom": 96}, "structure": {"cell": {"a": 3.553, "c": 9.396}, "sites": [["Ca", "1a", 0, 0, 0], ["Y", "2h", 0.5, 0.5, 0.3232], ["Pd", "1b", 0, 0, 0.5]], "relaxed_in": "r²SCAN", "before_relaxation": {"source": "a calculated one from the Alexandria database", "space_group": "P4/mmm", "cell": {"a": 3.538, "c": 9.464}, "sites": [["Ca", "1a", 0, 0, 0], ["Y", "2h", 0.5, 0.5, 0.3206], ["Pd", "1b", 0, 0, 0.5]]}}, "notes_on_the_results": {"notes": ["No lower state came from starting with parallel or opposed spins."]}, "run_times": {"relaxation_and_ground_state": ["The learned potential PET-MAD, first guess at the structure, which DFT may not use (4 atoms): 14 s on 4 vCPUs (AMD EPYC).", "r²SCAN single point, 16 runs: from 8 s (4 atoms, 486 k-points, light settings) to 36 s (8 atoms, 192 k-points, spin-polarised, light settings) on 4 vCPUs (Intel Xeon), summing to 5.5 min.", "r²SCAN relaxation (4 atoms, 324 k-points, 5 steps): 14 s on 4 vCPUs (Intel Xeon).", "r²SCAN relaxation (4 atoms, 1,690 k-points, 5 steps): 14 s on 16 vCPUs (Intel Xeon).", "r²SCAN single point with band energies (4 atoms, 384 k-points, bands at 186 k-points): 15 s on 4 vCPUs (Intel Xeon).", "Together these used 28 vCPU-minutes."]}}